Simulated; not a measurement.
{"material": "amorphous Zr₄₂Ta₃₄La₂₄ oxide", "family": "amorphous high-κ oxides", "design": {"base": "Zr", "second": "La", "second_percent": 24, "third": "Ta", "third_percent": 34, "fourth": null, "fourth_percent": 0, "nitrogen": 0}, "nominal_atomic_percent": {"La": 7.87, "O": 67.21, "Ta": 11.15, "Zr": 13.77}, "method": "One cell of this glass, which learned potentials quenched from the melt and DFT then relaxed. One cell's values scatter about the glass's. Springs kept the hot anions from pairing. So fast a quench leaves more disorder than a real glass has, and the composition may really crystallise or unmix. VASP then calculated the cells in r²SCAN+rVV10 at one k-point, without spin. A cell counts as relaxed if no force is over 0.15 eV/Å. A learned potential proposes how the ions follow a strain or a field, and directions in which it slides are pinned. That can leave one cell's modulus a fifth too high. The moduli are Voigt's averages, an upper bound. Neighbours are counted within 1.32 times the cation's usual distance to its three nearest anions, and their means are over the cations. The mean bond length averages each kind of bond's median. The formation energy is from the elements' crystals and molecules, whose runs had their own cutoff and k-meshes, with no correction. The electrons' responses are plain r²SCAN's. The spectrum is of independent electrons on a finer mesh, with the empty bands raised by HSE06's shift. Tauc's line is fitted where α is 30,000 to 200,000 per cm, and no gap is given where it ends well below the cells' lowest transitions. The index is at 633 nm, from ε∞ in a finite field, with that spectrum's dispersion.", "check_against_measurements": {"summary": "Against measurements on dense films and bulk glasses of oxides and oxynitrides, this method's mean error, and its root-mean-square error in a change, were: density 1% low and 5% (45 cases); Young's modulus 18% low and 21% (29 cases); index 1% high and 3% (34 cases); dielectric constant κ 3% low and 37% (76 cases); Tauc gap 13% low and 23% (31 cases, and 1 with no value). Over amorphous materials of all sorts, they were 1% high and 2% for 50 bond lengths, and 1% high and 13% for 53 coordination numbers. No formation energy or thermal conductivity was compared.", "properties": {"density": {"bar": "met", "least_change_taken_as_resolved": "12%"}, "Young's modulus": {"bar": "missed, with an error in a change of 21% (23% among films), against a bar of 11% and 64% for predicting no change", "least_change_taken_as_resolved": "26%"}, "refractive index": {"bar": "missed, with an error in a change of 4.1% among films, against a bar of 3.5% and 19% for predicting no change", "least_change_taken_as_resolved": "7%"}, "dielectric constant κ": {"bar": "missed, with an error in a change of 37% (45% among films), against a bar of 15% and 90% for predicting no change", "least_change_taken_as_resolved": "57%"}, "Tauc gap": {"bar": "missed, with an error in a change of 23%, against a bar of 9% and 39% for predicting no change", "least_change_taken_as_resolved": "26%"}, "mean bond length": {"bar": "missed, with an error in a change of 2.7% among films, against a bar of 2% and 22% for predicting no change", "least_change_taken_as_resolved": "4%"}, "mean coordination number": {"bar": "missed, with an error in a change of 13% (15% among films), against a bar of 10% and 69% for predicting no change", "least_change_taken_as_resolved": "17%"}}}, "known_limit": "In the comparison with measurements, five of nine films with much La or Zr had a calculated κ of 1.6 to 1.8 times the measured one, though two of LaLuO₃ had a third too little. So a rise in κ that comes from adding either may not be real.", "atoms_in_the_cell": {"La": 8, "O": 70, "Ta": 12, "Zr": 14}, "density_g_per_cm3": 6.935, "youngs_modulus_gpa": 120.082, "mean_coordination": 6.676, "mean_bond_length_angstrom": 2.201, "formation_energy_ev_per_atom": -3.482, "bulk_modulus_gpa": 103.579, "shear_modulus_gpa": 45.946, "failures": [], "structure_from_the_learned_potential": {"cubic_cell_side_angstrom": 11.122, "positions_angstrom": {"La": [[0.987, 9.457, 5.13], [3.86, 1.287, 6.55], [8.45, 3.737, 10.109], [5.391, 2.748, 1.035], [0.37, 11.031, 8.929], [7.907, 10.35, 6.31], [6.302, 6.629, 8.508], [8.586, 8.81, 2.242]], "O": [[6.895, 2.033, 10.402], [1.698, 9.139, 9.783], [1.45, 5.474, 3.667], [3.487, 3.454, 10.759], [0.273, 3.337, 4.315], [6.978, 4.674, 1.109], [10.557, 9.585, 3.028], [1.11, 4.964, 6.648], [3.952, 8.635, 10.87], [7.331, 2.486, 2.599], [6.577, 4.744, 4.152], [2.04, 2.412, 8.307], [5.027, 6.914, 4.169], [3.662, 6.225, 6.133], [7.594, 10.144, 0.435], [7.846, 10.669, 3.739], [2.201, 2.04, 4.959], [0.207, 7.223, 5.664], [8.776, 8.296, 5.137], [8.541, 5.994, 9.526], [6.272, 6.005, 6.325], [10.767, 0.675, 4.224], [10.514, 3.323, 6.701], [10.012, 5.635, 3.267], [1.315, 4.252, 1.344], [6.272, 8.729, 5.171], [1.024, 10.087, 0.933], [5.021, 1.156, 4.373], [1.531, 6.828, 11.011], [3.916, 10.182, 5.004], [9.043, 6.002, 6.137], [4.602, 0.806, 10.813], [9.747, 8.952, 10.081], [6.047, 8.426, 1.845], [8.005, 11.041, 8.905], [6.892, 7.812, 10.567], [7.619, 6.599, 2.738], [3.464, 1.872, 2.417], [9.565, 1.138, 6.541], [8.098, 8.333, 7.956], [5.721, 10.006, 9.634], [2.772, 8.06, 4.459], [1.684, 7.607, 2.157], [0.917, 1.904, 2.22], [2.101, 5.055, 8.925], [3.798, 4.499, 3.702], [11.082, 7.065, 8.21], [9.583, 3.745, 1.247], [1.89, 10.886, 3.373], [5.626, 0.304, 2.142], [3.617, 9.868, 1.813], [10.575, 2.31, 9.568], [3.084, 0.01, 8.69], [3.579, 6.975, 8.916], [7.307, 1.663, 5.39], [7.801, 3.457, 7.81], [2.54, 8.623, 7.034], [10.032, 7.046, 0.942], [5.054, 8.549, 7.401], [5.329, 5.56, 10.371], [1.118, 0.411, 6.66], [10.851, 4.75, 10.093], [10.345, 9.523, 6.922], [1.564, 1.311, 10.72], [4.767, 2.124, 8.654], [4.766, 3.441, 6.232], [8.916, 3.782, 4.727], [4.055, 6.244, 1.368], [10.143, 0.838, 1.016], [5.989, 0.334, 7.334]], "Ta": [[4.999, 4.905, 5.237], [2.152, 8.663, 0.503], [7.965, 9.37, 9.829], [9.808, 7.693, 6.824], [6.062, 0.784, 9.175], [3.718, 0.137, 3.172], [8.567, 2.769, 6.303], [4.395, 8.371, 5.574], [3.139, 1.78, 9.823], [0.164, 0.059, 2.283], [0.298, 1.737, 5.556], [6.786, 1.044, 3.635]], "Zr": [[7.262, 6.928, 4.8], [0.592, 3.8, 8.425], [8.277, 4.486, 2.759], [2.104, 6.562, 7.41], [3.28, 5.597, 10.48], [3.178, 6.541, 3.258], [0.041, 2.666, 0.528], [0.367, 5.989, 1.868], [2.031, 3.321, 3.275], [10.75, 5.116, 5.168], [3.65, 9.15, 8.801], [6.094, 6.555, 0.981], [10.271, 6.735, 10.07], [5.443, 9.888, 0.677]]}}, "structure_relaxed_by_dft": {"cubic_cell_side_angstrom": 11.079, "positions_angstrom": {"La": [[1.002, 9.451, 5.128], [3.835, 1.276, 6.53], [8.428, 3.76, 10.086], [5.377, 2.757, 1.021], [0.274, 10.951, 8.884], [7.89, 10.329, 6.275], [6.288, 6.555, 8.478], [8.563, 8.785, 2.21]], "O": [[6.88, 2.039, 10.368], [1.696, 9.102, 9.728], [1.425, 5.443, 3.654], [3.469, 3.427, 10.704], [0.27, 3.311, 4.314], [6.98, 4.647, 1.08], [10.519, 9.526, 3.062], [1.147, 4.919, 6.603], [3.944, 8.578, 10.828], [7.326, 2.491, 2.585], [6.549, 4.743, 4.118], [2.025, 2.404, 8.277], [5.0, 6.904, 4.145], [3.654, 6.214, 6.091], [7.555, 10.102, 0.421], [7.843, 10.623, 3.709], [2.189, 1.995, 4.918], [0.204, 7.198, 5.635], [8.745, 8.25, 5.126], [8.545, 6.003, 9.462], [6.254, 5.991, 6.287], [10.702, 0.663, 4.231], [10.454, 3.337, 6.686], [9.961, 5.646, 3.275], [1.355, 4.221, 1.333], [6.237, 8.72, 5.128], [0.964, 10.032, 0.929], [5.011, 1.153, 4.362], [1.487, 6.799, 10.946], [3.863, 10.161, 4.997], [9.01, 5.952, 6.173], [4.601, 0.794, 10.766], [9.744, 8.946, 10.016], [5.994, 8.395, 1.857], [8.001, 11.015, 8.868], [6.876, 7.776, 10.539], [7.585, 6.59, 2.703], [3.451, 1.885, 2.392], [9.537, 1.155, 6.551], [8.048, 8.309, 7.93], [5.714, 9.957, 9.578], [2.745, 8.03, 4.43], [1.669, 7.564, 2.134], [0.901, 1.888, 2.224], [2.085, 5.028, 8.894], [3.781, 4.476, 3.685], [11.067, 7.045, 8.168], [9.6, 3.773, 1.28], [1.869, 10.838, 3.339], [5.6, 0.305, 2.136], [3.573, 9.86, 1.772], [10.526, 2.299, 9.531], [3.113, 0.006, 8.655], [3.578, 6.931, 8.877], [7.298, 1.648, 5.377], [7.717, 3.448, 7.817], [2.549, 8.588, 6.994], [9.979, 7.037, 0.944], [5.053, 8.49, 7.374], [5.318, 5.499, 10.337], [1.131, 0.397, 6.639], [10.815, 4.733, 10.09], [10.29, 9.507, 6.93], [1.546, 1.283, 10.692], [4.754, 2.13, 8.622], [4.76, 3.413, 6.214], [8.877, 3.774, 4.71], [4.042, 6.206, 1.364], [10.074, 0.839, 1.018], [5.965, 0.309, 7.296]], "Ta": [[4.972, 4.88, 5.214], [2.132, 8.643, 0.5], [7.942, 9.324, 9.758], [9.764, 7.652, 6.784], [6.052, 0.795, 9.135], [3.701, 0.156, 3.163], [8.515, 2.791, 6.303], [4.364, 8.344, 5.554], [3.118, 1.741, 9.785], [0.14, 0.056, 2.296], [0.281, 1.735, 5.558], [6.777, 1.04, 3.611]], "Zr": [[7.203, 6.914, 4.753], [0.584, 3.788, 8.396], [8.259, 4.47, 2.747], [2.086, 6.534, 7.391], [3.266, 5.56, 10.452], [3.149, 6.515, 3.24], [0.052, 2.639, 0.521], [0.346, 5.935, 1.853], [2.025, 3.301, 3.258], [10.719, 5.097, 5.143], [3.657, 9.103, 8.767], [6.081, 6.537, 0.978], [10.286, 6.737, 10.041], [5.418, 9.85, 0.665]]}}, "run_times": ["melt and quench on the learned potential PET-MAD-S 1.6 (with VASP's single points, to correct its pressure), 6 runs (97 to 104 atoms): 7,398 to 8,579 s each on 4 vCPUs (AMD EPYC).", "r²SCAN+rVV10 relaxation in VASP, 6 runs (97 to 104 atoms): 516 to 4,417 s each on 16 vCPUs (AMD EPYC, Intel Xeon).", "r²SCAN response to a field in VASP, 4 runs (97 to 104 atoms): 2,775 to 4,566 s each on 16 vCPUs (AMD EPYC).", "r²SCAN+rVV10 force constants in VASP, 4 runs (97 to 104 atoms): 819 to 2,393 s each on 16 vCPUs (AMD EPYC).", "r²SCAN+rVV10 elastic constants in VASP, 6 runs (97 to 104 atoms): 1,189 to 4,256 s each on 16 vCPUs (AMD EPYC, Intel Xeon).", "HSE06 levels in VASP, 4 runs (97 to 104 atoms): 503 to 779 s each on 16 vCPUs (AMD EPYC).", "r²SCAN optical spectrum in VASP, 4 runs (97 to 104 atoms): 961 to 1,886 s each on 16 vCPUs (AMD EPYC)."]}